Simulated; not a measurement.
{"formula": "MgHfGa", "space_group": "P6_3/mmc", "property": "Bader charges", "method": {"name": "r²SCAN, with Bader's analysis of the density", "program": "our DFT code", "known_error": "In our tests on over 100 crystals, our DFT code's and VASP's mean charges of an element differed by 0.01 e in the median, and by about 0.3 e at most, in perchlorates, where our DFT code's match a calculation with all the electrons."}, "notes": ["A Bader charge is not an oxidation state: in a salt it's usually smaller, and in an alloy it also counts how the atoms share the space.", "Our own script averages the atoms' charges, and gives any maximum of the density on a bond between two like atoms of a non-metal or metalloid to those atoms.", "Electrons between the atoms, as in an electride, count as an atom's unless the density has a maximum there.", "The values leave out spin–orbit coupling."], "values": {"mean_charges_e": {"Mg": 1.52, "Hf": 0.66, "Ga": -2.18}, "mean_basin_volumes_Å3": {"Mg": 5.8, "Hf": 20.2, "Ga": 29.5}}, "structure": {"cell": {"a": 4.55, "c": 6.199}, "sites": [["Mg", "2c", "1/3", "2/3", 0.25], ["Hf", "2a", 0, 0, 0], ["Ga", "2d", "1/3", "2/3", 0.75]], "relaxed_in": "r²SCAN", "starting_structure": "a calculated one from the Alexandria database"}, "ground_state": {"method": "r²SCAN", "program": "our DFT code", "energy_above_hull_meV_per_atom": 132, "magnetic_order": "none"}, "run_times": {"this_property": ["Our DFT code, r²SCAN single point with Bader charges (6 atoms, 968 k-points): 26 s on 4 vCPUs (Intel Xeon)."]}}